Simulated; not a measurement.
{"formula": "AgInAl4Se8", "space_group": "C2", "property": "piezoelectric response", "method": {"name": "r²SCAN+rVV10, from the Berry phases and stresses of strained cells, the Born charges and the vibrations at Γ, at 0 K, with the response to a field in r²SCAN", "program": "dft", "known_error": "In our tests of r²SCAN on three crystals like wurtzite, d₃₃ was 2 to 20% from the measured one, and a soft crystal's coefficients, or those whose electrons' and atoms' parts largely cancel, can be much further off."}, "notes": ["The coefficients are the independent ones of one domain, in Voigt's notation, with x along a and y in the plane of a and b. e is for a held strain, and d for a free crystal. Both change sign in the inverted crystal.", "The remaining notes are on the crystal's structure and ground state.", "r²SCAN+rVV10 puts Cu's and Ag's filled d levels too high, so such a compound's gap is typically 0.6 to 1.1 eV too narrow, and can close."], "structure": {"cell": {"a": 8.102, "b": 10.757, "c": 8.107, "beta": 90.42}, "sites": [["Ag", "2a", 0, 0, 0], ["In", "2b", 0, 0.5121, 0.5], ["Al", "2a", 0, 0.5201, 0], ["Al", "2b", 0, 0.9911, 0.5], ["Al", "4c", 0.2419, 0.7567, 0.243], ["Se", "4c", -0.0013, 0.3735, 0.7663], ["Se", "4c", 0.0105, 0.863, 0.734], ["Se", "4c", 0.227, 0.1411, 0.4978], ["Se", "4c", 0.2393, 0.6441, 0.9938]], "relaxed_in": "r²SCAN+rVV10", "starting_structure": "a calculated one from the Materials Project"}, "values": {"largest_longitudinal_e_C_per_m2": 0.22, "largest_longitudinal_d_pC_per_N": 4.0, "largest_shear_d_pC_per_N": 7.8, "size_of_hydrostatic_d_pC_per_N": 0.5, "largest_longitudinal_g_mV_m_per_N": 50.0, "largest_thickness_coupling_k2_percent": 0.7, "largest_shear_thickness_coupling_k2_percent": 1.4, "largest_clamped_film_e31f_C_per_m2": 0.22, "largest_harvesting_figure_GPa": 0.61, "e_C_per_m2": {"e14": -0.06, "e16": 0.17, "e21": 0.16, "e22": -0.09, "e23": -0.15, "e25": -0.05, "e34": -0.17, "e36": -0.08}, "d_pC_per_N": {"d14": -2.0, "d16": 5.4, "d21": 4.5, "d22": -3.4, "d23": -1.5, "d25": -3.5, "d34": -5.4, "d36": -2.4}, "elastic_constants_GPa": {"C11": 69.8, "C12": 35.8, "C13": 16.7, "C22": 56.8, "C23": 34.7, "C33": 69.6, "C44": 30.5, "C55": 15.7, "C66": 31.4, "C15": 1.2, "C25": 0.2, "C35": -1.0, "C46": 0.3}}, "ground_state": {"method": "r²SCAN+rVV10", "program": "dft", "energy_above_hull_meV_per_atom": 1, "magnetic_order": "none"}, "notes_on_the_results": {"notes": ["The longitudinal e is largest in size along (x, y, z) = (0.14, 0.64, 0.76), at −0.22 C/m². Of that, +0.52 comes from the electrons with the atoms held, and −0.74 from the atoms' shifts.", "A plate's most nearly longitudinal thickness vibration has a coupling k² of up to 0.7%, with the plate's normal along (x, y, z) = (0.16, 0.62, 0.77). Along it, the static permittivity with the cell held is 8.9, and the stiffness against stretching is 79 GPa. A shear thickness vibration's k² is up to 1.4%, with the normal along (x, y, z) = (−0.98, 0.00, 0.19). Its motion is along (x, y, z) = (0.00, 1.00, 0.00), with an e of 0.18 C/m² in size and a stiffness at zero field of 31.3 GPa. The static permittivity along that normal is 8.7.", "In a film that its substrate holds in the plane, the transverse coefficient e₃₁,f, which is the charge on its faces for a stretch in the plane, is up to 0.22 C/m² in size, with the film's normal along b. With that normal, e₃₁,f is +0.22 C/m² for a stretch along (x, y, z) = (0.99, 0.00, −0.15), against −0.10 for one across that. Of the +0.22, −0.49 comes from the electrons with the atoms held, and +0.71 from the atoms' shifts. The harvesting figure e₃₁,f²/ε is up to 0.61 GPa, with the normal along b, where the film's relative permittivity is 9.1.", "In size, the largest longitudinal d is 4.0 pC/N, along (x, y, z) = (0.14, 0.77, 0.62). The largest voltage coefficient g of a plate with electrodes on its faces, which is d over the free crystal's permittivity, both along its normal, is 50.0 mV m/N, along (x, y, z) = (0.14, 0.76, 0.64). The largest shear coefficient of any cut is 7.8 pC/N in size, with the field along (x, y, z) = (−0.45, 0.82, 0.36), and the shear in a plane that contains the field. The hydrostatic coefficient, which is the polarisation that an equal pressure on all sides gives, is 0.5 pC/N in size. For a field along the polar axis, in whichever sense gives the larger result, the least of the three principal strain coefficients is −3.4 pC/N."]}, "run_times": {"this_property": ["r²SCAN+rVV10 finite-difference Γ-point phonons with their ground state (14 atoms, 60 k-points): 2.5 min on 16 vCPUs (AMD EPYC).", "r²SCAN DFPT permittivity and Born charges with their ground state (14 atoms, 60 k-points, further k-points of its own for the field's response): 61 s on 16 vCPUs (AMD EPYC).", "r²SCAN+rVV10 single point with Berry-phase polarisation, 9 runs (14 atoms, 100 k-points): 9 to 36 s each on 16 vCPUs, summing to 2.8 min.", "Together these used 1.7 vCPU-hours."]}}